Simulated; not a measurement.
{"formula": "SrLaPtAu", "space_group": "Amm2", "property": "orbital make-up of the electronic states", "method": {"name": "r²SCAN, with Löwdin's projections of the states", "program": "our DFT code", "known_error": "In our tests on 61 crystals, our DFT code and VASP agreed within 0.05 eV on a centre and 1 point on a share nine times in ten, but another choice of orbitals often changes a share by 10 to 60% of itself, and typically moves a centre by 0.1 eV, or by 0.3 for an early metal's d and 0.7 for a metal's p."}, "notes": ["Our DFT code projects the states on free atoms' orbitals, made orthogonal by Löwdin's method, and our own script averages over energy, so counts and shares are approximate.", "A shell's centre is the mean energy of the middle 80% of its filled states, over all its element's atoms, and its marks are the means around their 10% and 90% points. Its count includes its share of the bonds, so a formally empty shell has one too.", "Energies are from the Fermi level, and states are counted down to −12 eV, or −17 for La 5d. A shell may have gaps between its marks, so its centre is a mean and needn't be a level. Weight in a distant band can pull a mark far out, and the centre too.", "Densities of states are of both spins, and are converged to about 5%, except beside narrow peaks and in dips. Those at the Fermi level are averaged over about 0.1 eV, so beside a steep edge they take in its tail.", "The rest of the states lies in shells that aren't named, such as most elements' outer s, or in no orbital, as between the atoms. Most metals' empty p shells aren't projected on, so their neighbours' counts and shares take in part of that weight.", "The empty d shell of Sr is projected on for the shares, and not for the counts.", "The d shells of Sr and La are wide enough to take in part of the neighbours' states, so their weight in the filled states and at the Fermi level can be too high.", "The f shell of La is empty in the free atom, so its count is mixed in from other states, and its weight in the filled states and at the Fermi level depends much on the projection.", "These states are calculated without spin–orbit coupling, which would split Au 5d and Pt 5d."], "values": {"filled_shells": {"La 5d": {"electrons_per_atom": 2.2, "centre_eV": -2.5, "lower_mark_eV": -5.2, "upper_mark_eV": -0.2}, "La 4f": {"electrons_per_atom": 0.2, "centre_eV": -2.32, "lower_mark_eV": -4.7, "upper_mark_eV": -0.2}, "Pt 5d": {"electrons_per_atom": 9.2, "centre_eV": -3.04, "lower_mark_eV": -4.2, "upper_mark_eV": -2.4}, "Au 5d": {"electrons_per_atom": 9.7, "centre_eV": -4.98, "lower_mark_eV": -5.3, "upper_mark_eV": -3.9}}, "states_at_the_fermi_level_per_eV_per_atom": 0.72, "mean_states_per_eV_per_atom_in_ranges_from_the_fermi_level": {"−1.5 to 0 eV": 0.33, "−0.3 to 0 eV": 0.68, "0 to 0.3 eV": 0.73, "0 to 1.5 eV": 0.82}, "shares_at_the_fermi_level_percent": {"La 5d": 42, "Sr 4d": 19, "Pt 5d": 4, "La 4f": 4, "Au 5d": 2, "the rest": 29}, "states_at_the_fermi_level_per_eV_per_atom_of_its_element": {"Sr 4d": 0.55, "La 5d": 1.22, "La 4f": 0.11, "Pt 5d": 0.13, "Au 5d": 0.048}}, "structure": {"cell": {"a": 4.504, "b": 4.108, "c": 11.68}, "sites": [["Sr", "2a", 0, 0, 0], ["La", "2b", 0.5, 0, 0.274], ["Pt", "2a", 0, 0, 0.7315], ["Au", "2b", 0.5, 0, 0.5614]], "relaxed_in": "r²SCAN", "starting_structure": "a calculated one from the Alexandria database"}, "ground_state": {"method": "r²SCAN", "program": "our DFT code", "energy_above_hull_meV_per_atom": 72, "magnetic_order": "none"}, "notes_on_the_results": {"notes": ["Within 1.5 eV of the Fermi level the density of states, per eV and atom and averaged over about 0.1 eV, is highest (1.25) at the upper end of that range. Within 1.5 eV of the Fermi level it is lowest (0.044) at the lower end of that range."]}, "run_times": {"this_property": ["Our DFT code, r²SCAN single point with density of states, 2 runs (4 atoms, 648 k-points, 4,335-point k-mesh for the density of states): 29 to 38 s each on 16 vCPUs (AMD EPYC).", "Of these, the runs added for the analysis of the shells (methods run: r²SCAN) used 7.7 vCPU-minutes.", "Of these, the runs added for the analysis of the Fermi level (methods run: r²SCAN) used 10 vCPU-minutes.", "A calculation may also rest on runs that weren't added for it."]}}